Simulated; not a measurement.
{"subject": "Diffusion of one Mn adatom on Ge(100)-(2×1), with one H on each dimer atom", "series": ["Adatoms on Ge(100)-(2×1), with one H on each dimer atom, in which the adatom changes"], "substrate": "The cell has Ge₅₆H₂₄ and one adatom, in 11.31 × 11.31 Å at 90°, and is 26.2 Å high. The slab was cut from the bulk crystal, with 7 atomic layers and an H-capped back. The lowest 2 layers and their H are held. Its lattice constants are r²SCAN+rVV10's. The clean slab was relaxed in each semilocal method, also from one random shake, which found nothing lower by over 0.02 eV.", "method": {"r²SCAN+rVV10": "Plane-wave PAW in the DFT code, with a cutoff of 510 eV (the middle of a smooth one), 2 × 2 k-points shifted off Γ, Gaussian smearing of 0.01 eV extrapolated to zero, and a dipole correction. Spin is collinear, with a free moment. Each site and saddle is converged to 0.03 eV/Å on DFT's own forces, and each saddle's DFT curvature along its path is negative or nearly zero, unless a doubt says otherwise. Forces had an SCF tolerance of 1e-6 eV an atom, which is looser than the default. Each energy had the default, and the program's search for lower electronic states.", "rev-vdW-DF2": "Converged in the same way in the same cell, with a cutoff of 510 eV. Its points began at r²SCAN+rVV10's, and it had no search of its own for other sites or paths.", "PBEsol": "Converged in the same way in the same cell, with a cutoff of 510 eV. Its points began at r²SCAN+rVV10's, and it had no search of its own for other sites or paths.", "HSE06+D3(BJ)": "Single points on r²SCAN+rVV10's structures, at 510 eV, with the search for lower electronic states. D3 has its published weights, under which its coefficients can jump along a path, so the barriers are HSE06's without it. Only each route's highest saddle was repeated.", "search": "The learned potential PET-OMat-S v1.0.0, corrected to this case's 840 r²SCAN+rVV10 points, proposed the structures. From 16 unlike places it found 39 sites and traced 195 paths between sites. Exchange with the surface's atoms isn't covered. Every energy here is DFT's, but which sites a saddle joins, and the stability of each point in other directions, rest on that corrected potential. Two uncorrected potentials also relaxed starts on and between the surface's caps. DFT tried 3 proposals of theirs, which gave no site under the lowest until then. Its last rounds also let routes stop at minima beneath the surface that lie above the lowest site, and those then count among its sites.", "left_out": "The energies have no zero-point or thermal part, and no spin–orbit coupling. The cell is neutral, and the surface has no defects but those named."}, "known_errors": ["Against 87 measured barriers on flat faces, mostly of metals, r²SCAN+rVV10's median error is 26% (0.08 eV), more often too high than too low, which misses our mark of 20%. Between cases that share an adatom or a substrate and differ by over 0.1 eV, it has the right order in 169 of 186 pairs, with a mean error of 47% of the mean difference. The measurements have errors too, and those of different laboratories sometimes differ severalfold. Only 9 of them aren't on metals (Ge(001), Si(001), TiO2(110), graphene), and there the median error is 31% (0.09 eV), or 26% in PBEsol.", "Against 26 measured adsorption energies of metal atoms, nearly all on metals, r²SCAN+rVV10's median error is 26% (0.53 eV; always guessing the measured median gives 15%), and it binds too strongly in 21. That misses our mark of 10%.", "A harder search from other starts, begun on another potential, was made for 19 random cases of this sort (4 slower ones, on the less symmetric faces above all, had not ended, and may do worse). It changed 1 of 18 barriers by over 0.03 eV (+0.12 eV), and 3 more had a value in only one of the searches. Rearranged structures are only met by chance, and it met one over 0.1 eV below the usual search's lowest in 4 of those cases. In one its lowest site was 0.1 eV (3%) lower.", "Thicker or wider slabs of this sort weren't tried with an adatom."], "meanings": "An adsorption energy is from the clean slab and the free atom, and is negative where the atom binds. A barrier for hopping is the highest saddle on the lowest route that was found from the adatom's lowest site to a copy of it, less that site's energy. A structure counts as rearranged, and not as a site, if an atom of the slab has left its place, or if the adatom lies over 2 Å below where it would touch the slab from above (by covalent radii). Hydrogen isn't counted in that height, and at a site the hydrogens may have turned, and one may have left its atom, by up to 4.2 Å.", "doubts": ["Some of these results are doubtful; see the notes after them."], "energies_eV": {"barrier for hopping, in the easiest direction": {"r²SCAN+rVV10": 1.104, "HSE06": 1.225}, "barrier for hopping, in any other direction": {"r²SCAN+rVV10": 1.135, "rev-vdW-DF2": 1.085, "PBEsol": 0.938, "HSE06": 1.375}, "adsorption energy": {"r²SCAN+rVV10": -2.18, "rev-vdW-DF2": -2.313, "PBEsol": -2.674, "HSE06+D3(BJ)": -1.927}, "adsorption energy in a structure with a surface bond to H opened": {"r²SCAN+rVV10": -1.73, "rev-vdW-DF2": -1.693, "PBEsol": -2.008}}, "not_found": ["rev-vdW-DF2 lacks a value where it didn't converge on such a point near the leading method's.", "PBEsol lacks a value where it didn't converge on such a point near the leading method's."], "agreement_between_methods": ["The barrier for hopping spans 0.121 eV among these 2 methods, or 10% of their mean size.", "The adsorption energy spans 0.747 eV among these 4 methods, or 33% of their mean size.", "The adsorption energy in a structure with a surface bond to H opened spans 0.315 eV among these 3 methods, or 17% of their mean size.", "In HSE06 the saddle that is given here for another direction is the lower one, so there it gives the easiest direction's barrier.", "They agree on the sign of each energy that more than one of them gives."], "rates_per_second": {"about": "At 25, 100, 250 and 400 °C, for crossing one copy of that saddle from the site that its barrier counts from, by transition-state theory with no tunnelling or recrossing. The prefactors haven't been checked against measurements, and an error of 0.1 eV in a barrier changes a rate 49-fold at 25 °C and 5.6-fold at 400 °C.", "hopping, in the easiest direction": {"prefactor": "6.2e12, 7.8e12, 1.1e13, 1.4e13 (assumed to be kT/h, so these rates may be tenfold off or more)", "r²SCAN+rVV10": "1.4e-6, 9.6e-3, 2.5e2, 7.6e4", "HSE06": "1.2e-8, 2.2e-4, 1.7e1, 9.5e3", "fastest_over_slowest": "1.1e2, 43, 15, 8.1"}, "hopping, in any other direction": {"prefactor": "6.2e12, 7.8e12, 1.1e13, 1.4e13 (assumed to be kT/h, so these rates may be tenfold off or more)", "r²SCAN+rVV10": "4.1e-7, 3.6e-3, 1.3e2, 4.5e4", "rev-vdW-DF2": "2.8e-6, 1.7e-2, 3.8e2, 1.1e5", "PBEsol": "8.7e-4, 1.7e0, 1.0e4, 1.3e6", "HSE06": "3.6e-11, 2.1e-6, 6.2e-1, 7.1e2", "fastest_over_slowest": "2.4e7, 8.0e5, 1.6e4, 1.9e3"}}, "routes_in_r²SCAN+rVV10": {"barrier for hopping, in the easiest direction": "The route runs along the dimer rows. On the corrected potential the route has 4 moves, of 3.7, 0.2, 0.3 and 3.7 Å, and advances by (2.8, 2.8) Å. A move of under 0.3 Å is the surface's own rearrangement, such as a dimer's flip. At its highest saddle it is mostly the surface's atoms that move.", "barrier for hopping, in any other direction": "The route runs across the dimer rows. On the corrected potential the route has 5 moves, of 3.7, 2.5, 2.5, 2.5 and 3.7 Å, and advances by (-5.7, 5.7) Å. At its highest saddle it is mostly the surface's atoms that move."}, "sites_and_saddles_in_r²SCAN+rVV10": {"lowest site": {"nearest_neighbours_A": "2 H at 1.95, 2 Ge at 2.72, 4 Ge at 2.83, 2 Ge at 2.92", "height_over_the_clean_slab's_outermost_atom_A": -2.01, "most_displaced_atom_of_the_slab": "Ge, by 1.36 Å, with its neighbours 1 H at 1.64, 2 Ge at 2.56, 1 Mn at 2.72 Å", "adatom's_Bader_charge_e": 0.96, "adatom's_Hirshfeld_moment_muB": 4.26, "cell's_moment_muB": 5.0, "highest_filled_and_lowest_empty_level_at_the_sampled_k_points_from_the_vacuum_eV": {"r²SCAN+rVV10": [-5.01, -3.77], "HSE06+D3(BJ)": [-5.18, -3.43]}, "atoms_around_the_adatom_A": "Mn 0.00 0.00 0.00; H -0.76 0.76 1.63; H 0.76 -0.76 1.63; Ge -1.81 1.81 0.93; Ge 1.81 -1.81 0.93; Ge 0.02 -2.76 -0.63; Ge 2.76 -0.02 -0.63; Ge -2.76 0.02 -0.63; Ge -0.02 2.76 -0.63; Ge 1.37 1.38 -2.17; Ge -1.38 -1.37 -2.17; Ge 0.00 0.00 -3.62"}, "saddle of the hop in the easiest direction": {"energy_over_the_lowest_site_eV": 1.104, "nearest_neighbours_A": "1 H at 1.59, 1 H at 1.60, 1 Ge at 2.43, 1 Ge at 2.48, 1 Ge at 2.65", "height_over_the_clean_slab's_outermost_atom_A": -0.19, "most_displaced_atom_of_the_slab": "H, by 2.24 Å, with its neighbours 1 Mn at 1.59 Å", "adatom's_Bader_charge_e": 0.9, "adatom's_Hirshfeld_moment_muB": 3.53, "cell's_moment_muB": 3.0, "highest_filled_and_lowest_empty_level_at_the_sampled_k_points_from_the_vacuum_eV": {"r²SCAN+rVV10": [-5.27, -4.38], "HSE06+D3(BJ)": [-5.42, -4.23]}, "adatom's_rough_share_of_the_motion_along_the_path": 0.0, "atoms_around_the_adatom_A": "Mn 0.00 0.00 0.00; H 0.15 0.35 1.54; H -1.55 -0.22 0.31; Ge -0.77 -1.93 -1.26; Ge 2.03 0.93 -1.08; Ge 0.26 -0.07 -2.63; Ge 1.03 -3.72 -1.26; Ge 3.81 -0.86 -1.24"}, "saddle of the hop in another direction": {"energy_over_the_lowest_site_eV": 1.135, "nearest_neighbours_A": "1 H at 1.73, 1 H at 2.39, 1 Ge at 2.56, 1 Ge at 2.74, 1 Ge at 2.75, 2 Ge at 2.94", "height_over_the_clean_slab's_outermost_atom_A": -1.88, "most_displaced_atom_of_the_slab": "H, by 2.53 Å, with its neighbours 1 H at 1.11, 1 Mn at 1.73 Å", "adatom's_Bader_charge_e": 0.92, "adatom's_Hirshfeld_moment_muB": 4.29, "cell's_moment_muB": 5.0, "highest_filled_and_lowest_empty_level_at_the_sampled_k_points_from_the_vacuum_eV": {"r²SCAN+rVV10": [-5.02, -3.84], "HSE06+D3(BJ)": [-5.18, -3.63]}, "adatom's_rough_share_of_the_motion_along_the_path": 0.02, "atoms_around_the_adatom_A": "Mn 0.00 0.00 0.00; H -0.47 0.46 1.60; H -1.25 1.25 1.61; Ge 1.69 -1.69 0.91; Ge -0.09 -2.63 -0.77; Ge 2.63 0.09 -0.77; Ge 1.17 1.68 -2.11; Ge -1.68 -1.17 -2.11; Ge -2.24 2.24 0.63; Ge -3.14 0.39 -0.79; Ge -0.39 3.14 -0.79; Ge -0.26 0.26 -3.57"}, "other site 1, beneath the surface": {"energy_over_the_lowest_site_eV": 0.258, "place": "beneath the surface", "nearest_neighbours_A": "1 H at 1.91, 1 Ge at 2.56, 1 Ge at 2.71, 1 Ge at 2.74, 1 Ge at 2.75, 1 Ge at 2.78, 1 Ge at 2.79, 2 Ge at 2.83", "height_over_the_clean_slab's_outermost_atom_A": -2.23, "most_displaced_atom_of_the_slab": "H, by 2.39 Å, with its neighbours 1 Ge at 1.57 Å", "adatom's_Bader_charge_e": 0.92, "adatom's_Hirshfeld_moment_muB": 4.16, "cell's_moment_muB": 5.0, "highest_filled_and_lowest_empty_level_at_the_sampled_k_points_from_the_vacuum_eV": {"r²SCAN+rVV10": [-5.03, -3.81]}, "atoms_around_the_adatom_A": "Mn 0.00 0.00 0.00; H 0.61 -0.61 1.70; Ge -1.55 1.55 1.32; Ge 1.72 -1.72 1.19; Ge 0.03 2.72 -0.40; Ge -2.72 -0.03 -0.40; Ge 1.43 1.35 -1.97; Ge -1.35 -1.43 -1.97; Ge 2.80 -0.06 -0.42; Ge 0.06 -2.80 -0.42; Ge 0.04 -0.04 -3.40; H -2.63 2.63 0.90"}, "other site 2": {"energy_over_the_lowest_site_eV": 0.512, "nearest_neighbours_A": "2 Ge at 2.48, 2 Ge at 2.97", "height_over_the_clean_slab's_outermost_atom_A": -0.62, "most_displaced_atom_of_the_slab": "H, by 1.91 Å, with its neighbours 1 Ge at 1.55 Å", "adatom's_Bader_charge_e": 0.86, "adatom's_Hirshfeld_moment_muB": 4.55, "cell's_moment_muB": 5.0, "highest_filled_and_lowest_empty_level_at_the_sampled_k_points_from_the_vacuum_eV": {"r²SCAN+rVV10": [-4.71, -3.63]}, "atoms_around_the_adatom_A": "Mn 0.00 0.00 0.00; Ge 2.37 -0.52 -0.53; Ge -0.52 2.37 -0.53; Ge 0.96 -1.83 -2.12; Ge -1.84 0.96 -2.12; Ge -0.97 -2.76 -0.86; Ge -2.77 -0.96 -0.86; H -0.62 -3.13 0.60; H -3.14 -0.61 0.60; Ge -0.45 -0.45 -3.59; H 3.34 -1.66 -0.13; H -1.66 3.34 -0.13"}, "other site 3": {"energy_over_the_lowest_site_eV": 0.653, "nearest_neighbours_A": "1 H at 1.64, 1 H at 2.02, 1 Ge at 2.54, 1 Ge at 2.79", "height_over_the_clean_slab's_outermost_atom_A": 0.9, "most_displaced_atom_of_the_slab": "H, by 3.09 Å, with its neighbours 1 Mn at 1.64 Å", "adatom's_Bader_charge_e": 0.99, "adatom's_Hirshfeld_moment_muB": 4.72, "cell's_moment_muB": 5.0, "highest_filled_and_lowest_empty_level_at_the_sampled_k_points_from_the_vacuum_eV": {"r²SCAN+rVV10": [-5.21, -3.94]}, "atoms_around_the_adatom_A": "Mn 0.00 0.00 0.00; H 0.07 -0.07 1.64; H 1.27 -1.27 -0.95; Ge -0.93 0.93 -2.17; Ge 0.89 -0.90 -2.49; H 1.64 4.00 -0.90; H -4.00 -1.64 -0.90; Ge 0.14 2.63 -3.60; Ge -2.63 -0.14 -3.60"}, "structure with a surface bond to H opened": {"found": "Apart from the search, by a relaxation that began with the atom inside such a bond. Here one Ge–H bond has gone from 1.54 to 3.92 Å, with that H 1.65 Å from the adatom. Any other method relaxed this structure.", "nearest_neighbours_A": "1 H at 1.65, 1 H at 2.06, 1 Ge at 2.55, 1 Ge at 2.72, 1 Ge at 2.86", "height_over_the_clean_slab's_outermost_atom_A": -0.22, "most_displaced_atom_of_the_slab": "H, by 3.26 Å, with its neighbours 1 Mn at 1.65 Å", "adatom's_Hirshfeld_moment_muB": 4.6, "atoms_around_the_adatom_A": "Mn 0.00 0.00 0.00; H -0.94 1.25 0.52; H 1.95 0.65 0.14; Ge -0.36 -2.35 -0.93; Ge 0.58 -0.62 -2.59; Ge 2.49 0.40 -1.35; Ge -0.86 1.00 -3.79; H -3.85 1.13 0.25; H -1.00 4.00 0.24; Ge -2.33 2.48 -2.45"}}, "clean_surface": {"band_edges_on_a_Γ_centred_2x2_mesh_from_the_vacuum_eV": {"r²SCAN+rVV10": [-4.9, -3.54], "HSE06+D3(BJ)": [-5.07, -3.34]}, "the_same_at_the_k_points_of_the_adatom's_runs,_which_can_miss_the_edges": {"r²SCAN+rVV10": [-4.93, -3.54], "HSE06+D3(BJ)": [-5.11, -3.32]}}, "free_atom": {"moment_muB": {"r²SCAN+rVV10": 5.0, "rev-vdW-DF2": 5.0, "PBEsol": 5.0, "HSE06+D3(BJ)": 5.0}}, "notes_on_the_results": {"doubts": ["The search's lowest site opens no bond of the surface's caps. A separate start, with the atom inside one of the surface's bonds to H, ended with one Ge–H bond open, 0.45 eV higher in r²SCAN+rVV10. That is only a local minimum, and other such structures, which can be far lower, weren't sought.", "The search in r²SCAN+rVV10 ended with a site or path that DFT hadn't converged and that might change a barrier.", "In r²SCAN+rVV10 the routes are those of an earlier round of the search. The last round's corrected potential lost one of them, or put its site or top at a point that DFT hadn't converged, within 0.1 eV.", "At the lowest site the atom lies within the top layers, with six or more of their atoms around it, so it is no ordinary adatom.", "At the saddle of the hop in the easiest direction one Ge–H bond has gone from 1.54 to 2.45 Å, with that H 1.60 Å from the adatom, and one Ge–H bond has gone from 1.54 to 3.27 Å, with that H 1.59 Å from the adatom. So that barrier is of a move that breaks or stretches such a bond, and only the corrected potential says that it's remade afterwards.", "At the saddle of the hop in another direction one Ge–H bond has gone from 1.54 to 3.12 Å, with that H 1.73 Å from the adatom. So that barrier is of a move that breaks or stretches such a bond, and only the corrected potential says that it's remade afterwards.", "For the lowest site, the program warned in HSE06+D3(BJ) that D3's coefficients switch near this geometry, which affects the adsorption energy.", "In r²SCAN+rVV10 and HSE06+D3(BJ) the spin differs between a site and its saddle. The barrier assumes that it changes freely, and a crossing of the two states elsewhere on the path could lie higher."]}, "run_times": ["r²SCAN+rVV10 relaxation of a clean slab (80 atoms): 104 s on 16 vCPUs (AMD EPYC).", "search for sites and paths on the learned potential PET-OMat-S v1.0.0 (81 atoms): 627 s on 8 vCPUs (AMD EPYC).", "r²SCAN+rVV10 single points that steer the search in the DFT code, 68 runs (81 atoms): 95 to 650 s each on 16 vCPUs (AMD EPYC, AMD EPYC 9755, Intel Xeon, Intel Xeon 6975P-C).", "search for sites and paths on the learned potential PET-OMat-S v1.0.0, corrected to the DFT points so far, 2 runs (81 atoms): 2,090 to 2,951 s each on 8 vCPUs (AMD EPYC).", "search for sites and paths on the learned potential PET-OMat-S v1.0.0, corrected to the DFT points so far, 22 runs (81 atoms): 812 to 13,059 s each on 16 vCPUs (AMD EPYC, Intel Xeon).", "r²SCAN+rVV10 points that settle a minimum, and its search for lower states, in the DFT code, 8 runs (81 atoms): 307 to 1,796 s each on 16 vCPUs (AMD EPYC, Intel Xeon).", "r²SCAN+rVV10 points that settle a saddle, and its search for lower states, in the DFT code, 13 runs (81 atoms): 197 to 4,278 s each on 16 vCPUs (AMD EPYC, Intel Xeon).", "search for sites between the caps, on the learned potential PET-OMat-S v1.0.0 (81 atoms): 94 s on 16 vCPUs (Intel Xeon).", "search for sites between the caps, on the learned potential PET-MAD-S v1.6.0 (81 atoms): 139 s on 16 vCPUs (AMD EPYC).", "r²SCAN+rVV10 single points that steer the search in the DFT code, 156 runs (81 atoms): 12 to 67 s each on one H100.", "r²SCAN+rVV10 points that settle a saddle, and its search for lower states, in the DFT code, 46 runs (81 atoms): 29 to 183 s each on one H100.", "r²SCAN+rVV10 points that settle a minimum, and its search for lower states, in the DFT code, 8 runs (81 atoms): 36 to 63 s each on one H100.", "r²SCAN+rVV10 single point of a clean slab, with the search for lower states, in the DFT code (80 atoms): 138 s on 16 vCPUs (AMD EPYC).", "r²SCAN+rVV10 states of a free atom in the DFT code (1 atoms): 39 s on 8 vCPUs (AMD EPYC).", "r²SCAN+rVV10 single point of a clean slab, for its band edges, in the DFT code (80 atoms): 9 s on one H200.", "rev-vdW-DF2 relaxation of a clean slab, 2 runs (80 atoms): 44 to 374 s each on 16 vCPUs (AMD EPYC 9755, Intel Xeon 6975P-C).", "rev-vdW-DF2 points that settle a minimum, and its search for lower states, in the DFT code, 3 runs (81 atoms): 31 to 34 s each on one H100.", "PBEsol relaxation of a clean slab, 2 runs (80 atoms): 28 to 129 s each on 16 vCPUs (Intel Xeon).", "PBEsol points that settle a minimum, and its search for lower states, in the DFT code, 3 runs (81 atoms): 30 to 41 s each on one H100.", "rev-vdW-DF2 single point of a clean slab, with the search for lower states, in the DFT code (80 atoms): 160 s on 16 vCPUs (AMD EPYC).", "rev-vdW-DF2 states of a free atom in the DFT code (1 atoms): 78 s on 8 vCPUs (Intel Xeon).", "rev-vdW-DF2 points that settle a saddle, and its search for lower states, in the DFT code, 2 runs (81 atoms): 36 to 89 s each on one H100.", "PBEsol single point of a clean slab, with the search for lower states, in the DFT code (80 atoms): 98 s on 16 vCPUs (Intel Xeon).", "PBEsol states of a free atom in the DFT code (1 atoms): 24 s on 8 vCPUs (Intel Xeon).", "PBEsol points that settle a saddle, and its search for lower states, in the DFT code, 2 runs (81 atoms): 40 to 47 s each on one H100.", "HSE06+D3(BJ) single point of a clean slab, with the search for lower states, in the DFT code (80 atoms): 1,901 s on 32 vCPUs (AMD EPYC 9755).", "HSE06+D3(BJ) states of a free atom in the DFT code (1 atoms): 58 s on 8 vCPUs (Intel Xeon).", "HSE06+D3(BJ) single point of a clean slab, for its band edges, in the DFT code (80 atoms): 112 s on 32 vCPUs (AMD EPYC 9755).", "HSE06+D3(BJ) single points, with the search for lower states, in the DFT code (81 atoms): 119 s on one H100."]}